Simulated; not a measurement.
{"formula": "Rh2CuZn8", "space_group": "Immm", "property": "Bader charges", "method": {"name": "r²SCAN, with Bader's analysis of the density", "program": "our DFT code", "known_error": "In our tests on over 100 crystals, our DFT code's and VASP's mean charges of an element differed by 0.01 e in the median, and by about 0.3 e at most, in perchlorates, where our DFT code's match a calculation with all the electrons."}, "notes": ["Sites are numbered by element in the order of the structure's list, and are given only where an element's atoms differ by 0.05 e or more.", "A Bader charge is not an oxidation state: in a salt it's usually smaller, and in an alloy it also counts how the atoms share the space.", "Our own script averages the atoms' charges, and gives any maximum of the density on a bond between two like atoms of a non-metal or metalloid to those atoms.", "Electrons between the atoms, as in an electride, count as an atom's unless the density has a maximum there."], "values": {"mean_charges_e": {"Rh": -0.75, "Cu": -0.36, "Zn": 0.23}, "charges_of_unlike_sites_e": {"Zn1": 0.17, "Zn2": 0.31, "Zn3": 0.23}, "mean_basin_volumes_Å3": {"Rh": 17.8, "Cu": 13.8, "Zn": 12.8}}, "structure": {"cell": {"a": 4.134, "b": 5.918, "c": 12.427}, "sites": [["Rh", "4i", 0, 0, 0.3057], ["Cu", "2a", 0, 0, 0], ["Zn", "4h", 0, 0.2139, 0.5], ["Zn", "4j", 0.5, 0, 0.1666], ["Zn", "8l", 0, 0.2787, 0.1406]], "relaxed_in": "r²SCAN", "starting_structure": "a calculated one from the Alexandria database"}, "ground_state": {"method": "r²SCAN", "program": "our DFT code", "energy_above_hull_meV_per_atom": 86, "magnetic_order": "none"}, "run_times": {"this_property": ["Our DFT code, r²SCAN single point with Bader charges (11 atoms, 576 k-points): 64 s on 4 vCPUs (Intel Xeon)."]}}